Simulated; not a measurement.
{"formula": "Ba4Ta2O9", "space_group": "P6_3/m", "property": "band gap", "method": {"name": "HSE06, without phonons or spin–orbit coupling, but for the values that name the coupling", "program": "dft", "known_error": "In our tests on 35 oxides of early transition metals to which it gave over 4 eV, HSE06's gap was always wider than the measured one, mostly an edge of absorption, by 1.0 eV on average."}, "notes": ["The change that spin–orbit coupling makes to the gap is from HSE06 made self-consistent with it."], "structure": {"cell": {"a": 6.095, "c": 16.527}, "sites": [["Ba", "2a", 0, 0, 0.25], ["Ba", "2b", 0, 0, 0], ["Ba", "4f", "1/3", "2/3", 0.1336], ["Ta", "4f", "1/3", "2/3", 0.6596], ["O", "6h", 0.4738, 0.046, 0.25], ["O", "12i", 0.109, 0.3562, 0.6084]], "relaxed_in": "r²SCAN", "starting_structure": "a calculated one from the Materials Project"}, "values": {"band_gap_eV": 5.59, "gap_type": "indirect, but nearly direct", "valence_top_at": "M", "conduction_bottom_at": "Γ", "least_direct_gap_eV": 5.62, "least_direct_gap_at": "M", "band_gap_with_spin_orbit_eV": 5.58, "least_direct_gap_with_spin_orbit_eV": 5.61}, "ground_state": {"method": "r²SCAN", "program": "dft", "energy_above_hull_meV_per_atom": 0, "band_gap_eV": 4.59, "band_gap_with_spin_orbit_eV": 4.58, "magnetic_order": "none"}, "run_times": {"this_property": ["HSE06 single point with band energies, 2 runs (30 atoms, bands at 1 k-point): 46 s (9 k-points) and 99 s (18 k-points) on 16 vCPUs (AMD EPYC).", "HSE06+SOC single point with band energies (30 atoms, 9 k-points, bands at 1 k-point): 6.8 min on 32 vCPUs (AMD EPYC).", "Together these used 4.3 vCPU-hours."]}}